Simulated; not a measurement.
{"formula": "Sr4BiAsO", "space_group": "I4mm", "property": "large polarons", "method": {"name": "r²SCAN+rVV10, by Fröhlich's model and Feynman's solution of it, from the band masses, the Born charges and the vibrations at Γ, with the response to a field in r²SCAN", "program": "dft", "known_error": "In our tests on six simple semiconductors and halides, the electrons' coupling lay within 20% of the value that follows from measurements in five (listed by Devreese, arXiv:cond-mat/0004497) and was half of it in CuCl (whose measured phonon we took from memory), and holes, edges of d or f bands and compounds of Pb, Bi or Po weren't tested."}, "notes": ["Spin–orbit coupling is left out. Where an edge is made of the levels of Bi or As, other than s levels, it can change that carrier's mass severalfold, and the other values change with the mass.", "Masses are in electron masses, at the polar phonons' energy from each band edge, and α is the Fröhlich coupling. The model leaves out short-range forces, which can trap a carrier whatever its α.", "Here k is in the reciprocal vectors of the cell that is given.", "The remaining notes are on the crystal's structure and ground state.", "Without spin–orbit coupling, the gap in r²SCAN+rVV10 of a compound of Pb, Bi or Po can be far wider than the real one, as it is in PbTe and Bi₂Te₃.", "With spin–orbit coupling a gap in r²SCAN+rVV10 is usually too narrow, so it needn't be nearer the real one than the gap without."], "caution": "Some of these results are doubtful; see the notes after them.", "structure": {"cell": {"a": 4.888, "c": 17.271}, "sites": [["Sr", "2a", 0, 0, 0], ["Sr", "2a", 0, 0, 0.3514], ["Sr", "4b", 0, 0.5, 0.1586], ["Bi", "2a", 0, 0, 0.8036], ["As", "2a", 0, 0, 0.5315], ["O", "2a", 0, 0, 0.143]], "relaxed_in": "r²SCAN+rVV10", "starting_structure": "a calculated one, made by putting other elements into a structure from the Materials Project or the Crystallography Open Database and relaxing it with the learned potential PET-OMat"}, "values": {"electron_frohlich_coupling": 1.07, "electron_polaron_binding_meV": 26, "electron_polaron_mass_m_e": 0.33, "hole_frohlich_coupling": 1.55, "hole_polaron_binding_meV": 38, "hole_polaron_mass_m_e": 0.65, "mean_longitudinal_polar_phonon_meV": 23}, "ground_state": {"method": "r²SCAN+rVV10", "program": "dft", "energy_above_hull_meV_per_atom": 0, "magnetic_order": "none"}, "notes_on_the_results": {"notes": ["ε∞ is 7.35 and ε₀ is 18.5, and 1/ε∞ − 1/ε₀, as a mean over directions, is 0.0813. The longitudinal polar modes that screen most lie between 14 and 44 meV. One mean stands for them only roughly.", "Electrons, at the zone-boundary point k = (0, 0, 1): the conductivity mass is 0.27, and α uses ⟨√m⟩² = 0.29. Summed over the polar modes, α is 1.07, and with a mean phonon of 24 meV the length √(ħ/2mω) is 23.6 Å. The polaron is bound by 25.7 meV, and its mass is 0.33. With the band's anisotropy, the coupling adds to the polaron's mass, to first order, as α = 1.24 would in a round band. By direction and band, the masses run from about 0.19 to 0.93 or more, so one mass stands for them only roughly.", "Holes, at Γ: the conductivity mass is 0.45, and α uses ⟨√m⟩² = 0.62, over 2 bands. Summed over the polar modes, α is 1.55, and with a mean phonon of 24 meV the length √(ħ/2mω) is 16.1 Å. The polaron is bound by 37.6 meV, and its mass is 0.65. With the band's anisotropy, the coupling adds to the polaron's mass, to first order, as α = 1.99 would in a round band. The bands' mixing, which is left out, would make the polaron heavier. By direction and band, the masses run from about 0.12 to 7.0 or more, so one mass stands for them only roughly. The band is no ellipsoid, and by a rough estimate its warping could change the polaron's mass by a tenth to a fifth. At the zone-boundary point k = (0, 0, 1) the valence bands are within 0.05 eV of this edge, which a parabola with that conductivity mass wouldn't be, so the holes' values are rough.", "Each band within 0.12 eV of an edge is calculated out to 0.4 Å⁻¹ from it, and interpolated smoothly between the calculated directions. The conductivity mass is from the carriers' mean squared speed in those bands, by Boltzmann's weights. Their kT is set to two fifths of the phonons' energy, so that a parabolic band's current would be carried at that energy.", "For the coupling and the range of masses, a band is taken as a parabola in each direction, which understates α and the polaron's mass where it flattens further out. Where it doesn't reach the phonons' energy, the parabola is fitted where it comes nearest to that, and is rough. In the coupling, a split-off band counts by its Boltzmann factor at 300 K, or is left out if it's over 0.04 eV away and flat in some direction. A polaron's mass is the conductivity mass times the factor that Feynman's whole solution gives for the ellipsoid that best fits its band.", "With so narrow a calculated gap, ε∞ and a light band's mass can be far off, and the polarons' values with them."]}, "run_times": {"this_property": ["r²SCAN+rVV10 finite-difference Γ-point phonons with their ground state (7 atoms, 147 k-points): 1.7 min on 16 vCPUs (Intel Xeon).", "r²SCAN DFPT permittivity and Born charges with their ground state (7 atoms, 147 k-points, 1,176-point k-mesh for the density and further k-points of its own for the field's response): 57 s on 16 vCPUs (AMD EPYC).", "r²SCAN+rVV10 single point with band energies, 2 runs (7 atoms, 75 k-points, bands at 49 k-points): 29 to 31 s each on 4 vCPUs (Intel Xeon).", "r²SCAN+rVV10 single point with band energies (7 atoms, 75 k-points, bands at 169 k-points): 67 s on 4 vCPUs (Intel Xeon).", "Together these used 51 vCPU-minutes."]}}